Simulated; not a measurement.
{"formula": "V4MoFe", "space_group": "P4/mmm", "property": "plasma frequency and Fermi velocity", "method": {"name": "r²SCAN", "program": "The DFT code and BoltzTraP2 26.3.1", "known_error": "In our tests on 28 metals, its plasma frequencies missed the measured ones by 13% in the median and were mostly too high, most of all in the magnets Fe and FeSn, at 1.7 and 2.6 times the measured."}, "notes": ["BoltzTraP2 interpolated the bands from 816 irreducible k-points. The sums over the Fermi surface are at 300 K, without spin–orbit coupling. The plasma frequency is Drude's, unscreened. All electrons are taken to have one mean free path λ, which isn't calculated. Correlations that make electrons heavier are left out.", "These are the figures of the magnetic order that is given, and can change much with that order.", "The remaining notes are on the crystal's structure and ground state.", "r²SCAN can give a metal moments that are too large, or that the real one lacks, and can choose the wrong order."], "structure": {"cell": {"a": 2.993, "c": 8.944}, "sites": [["V", "2g", 0, 0, 0.3401], ["V", "2h", 0.5, 0.5, 0.1717], ["Mo", "1a", 0, 0, 0], ["Fe", "1d", 0.5, 0.5, 0.5]], "relaxed_in": "r²SCAN", "starting_structure": "a calculated one from the Alexandria database"}, "values": {"plasma_frequency_eV": 4.53, "rms_fermi_velocity_1e5_m_per_s": 4.2, "resistivity_times_mean_free_path_1e-16_ohm_m2": 10.8, "lowest_plasma_frequency_eV": 2.81, "highest_plasma_frequency_eV": 5.18, "resistivity_times_mean_free_path_along_best_axis_1e-16_ohm_m2": 8.34, "resistivity_times_mean_free_path_along_worst_axis_1e-16_ohm_m2": 26.9}, "ground_state": {"method": "r²SCAN", "program": "dft", "energy_above_hull_meV_per_atom": 0, "magnetic_order": "antiferromagnetic"}, "notes_on_the_results": {"notes": ["The plasma frequency is 5.18 eV in the ab plane and 2.81 along c, with a root mean square of 4.53. On their own k-mesh, these sums have 0.60 states per eV and atom at the Fermi level.", "The resistivity times λ is 8.34 × 10⁻¹⁶ Ω m² in the ab plane and 26.9 along c, with a harmonic mean of 10.8."]}, "run_times": {"this_property": ["r²SCAN single point with band energies, 8 runs (12 atoms, 576 k-points, spin-polarised): from 23 s (bands at 63 k-points) to 51 s (bands at 364 k-points) on 16 vCPUs (AMD EPYC), summing to 4.8 min.", "BoltzTraP2, band interpolation and Boltzmann transport, 4 runs (12 atoms, 32 bands): from 6 s (63 irreducible k-points) to 16 s (816 irreducible k-points) on 4 vCPUs (AMD EPYC), summing to 38 s.", "Together these used 79 vCPU-minutes."]}}